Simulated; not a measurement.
{"formula": "Ba3SrIr2O9", "space_group": "C2/c", "property": "orbital make-up of the electronic states", "method": {"name": "r²SCAN, with Löwdin's projections of the states", "program": "our DFT code", "known_error": "In our tests on 61 crystals, our DFT code and VASP agreed within 0.05 eV on a centre and 1 point on a share nine times in ten, but another choice of orbitals often changes a share by 10 to 60% of itself, and typically moves a centre by 0.1 eV, or by 0.3 for an early metal's d and 0.7 for a metal's p."}, "notes": ["Our DFT code projects the states on free atoms' orbitals, made orthogonal by Löwdin's method, and our own script averages over energy, so counts and shares are approximate.", "A shell's centre is the mean energy of the middle 80% of its filled states, over all its element's atoms, and its marks are the means around their 10% and 90% points. Its count includes its share of the bonds, so a formally empty shell has one too.", "What a shell has below the lowest energy that is counted, as in the 2s bands of N, O and F, is left out, so its count can be short.", "Energies are from the valence-band top, and states are counted down to −12 eV, or −17 for Ba 5p. A shell may have gaps between its marks, so its centre is a mean and needn't be a level. Weight in a distant band can pull a mark far out, and the centre too.", "The shares of the highest filled and the lowest empty state are means over any states that are degenerate with them. Those within 0.3 eV can differ, since a flatter band nearby can outweigh that state.", "The rest of the states lies in shells that aren't named, such as most elements' outer s, or in no orbital, as between the atoms. Most metals' empty p shells aren't projected on, so their neighbours' counts and shares take in part of that weight.", "The empty d shells of Ba and Sr are projected on for the shares, and not for the counts.", "The d shells of Ba and Sr are wide enough to take in part of the neighbours' states, so their weight in the filled states can be too high.", "These states are calculated without spin–orbit coupling, which would split Ba 5p and Ir 5d, and could mix or swap the make-up of the band edges.", "The remaining notes are on the crystal's structure and ground state.", "The magnetic orders were compared without spin–orbit coupling, which is strong on Ir, and can change which is lowest.", "r²SCAN can choose the wrong magnetic order, or give one to a crystal that really has none."], "caution": "The crystal's structure or ground state is in some doubt; see the notes after the results.", "values": {"filled_shells": {"Ba 5p": {"electrons_per_atom": 5.9, "centre_eV": -12.22, "lower_mark_eV": -12.4, "upper_mark_eV": -11.7}, "Ir 5d": {"electrons_per_atom": 6.3, "centre_eV": -4.63, "lower_mark_eV": -7.1, "upper_mark_eV": -0.4}, "O 2p": {"electrons_per_atom": 5.0, "centre_eV": -3.39, "lower_mark_eV": -6.3, "upper_mark_eV": -1.4}}, "shares_within_0.3_eV_of_the_valence_band_top_percent": {"Ir 5d": 52, "O 2p": 42, "Ba 5d": 3, "Sr 4d": 1, "the rest": 2}, "shares_within_0.3_eV_of_the_conduction_band_bottom_percent": {"Ir 5d": 47, "O 2p": 45, "Ba 5d": 4, "Sr 4d": 1, "the rest": 3}, "shares_of_the_highest_filled_state_percent": {"Ir 5d": 51, "O 2p": 45, "Ba 5d": 2, "Sr 4d": 1, "the rest": 1}, "shares_of_the_lowest_empty_state_percent": {"Ir 5d": 47, "O 2p": 43, "Ba 5d": 5, "Sr 4d": 3, "the rest": 3}}, "structure": {"cell": {"a": 6.029, "b": 10.322, "c": 14.891, "beta": 92.95}, "sites": [["Ba", "4e", 0, 0.0098, 0.25], ["Ba", "8f", 0.0076, 0.3331, 0.5899], ["Sr", "4a", 0, 0, 0], ["Ir", "8f", 0.0229, 0.336, 0.1663], ["O", "4e", 0, 0.4912, 0.25], ["O", "8f", 0.0444, 0.1817, 0.095], ["O", "8f", 0.1784, 0.4083, 0.4239], ["O", "8f", 0.2311, 0.0904, 0.8933], ["O", "8f", 0.2287, 0.2613, 0.2649]], "relaxed_in": "r²SCAN", "starting_structure": "a calculated one from the Materials Project"}, "ground_state": {"method": "r²SCAN", "program": "our DFT code", "energy_above_hull_meV_per_atom": 13, "magnetic_order": "antiferromagnetic"}, "notes_on_the_results": {"notes": ["The highest energy at which Ba 5p holds most of the states is −11.95 eV, and the next band begins 4.30 eV above that.", "The remaining notes are on the crystal's structure and ground state.", "Without a U, the gap in r²SCAN of a compound with moments on an open d shell can be several times too narrow.", "By the formula's charges, its Ir has four 5d electrons, and in an octahedron spin–orbit coupling usually leaves such an ion with no moment (J = 0). So the real crystal may well have no moments on Ir, and no order of them. In our tests K₂OsBr₆ and Ba₂YIrO₆ kept their moments even with the coupling, though both are really non-magnetic (Warzanowski et al., doi:10.1103/PhysRevB.108.125120, 2023; and Hammerath et al., arXiv:1707.06027, 2017)."]}, "run_times": {"this_property": ["Our DFT code, r²SCAN single point with density of states, 2 runs (60 atoms, 72 k-points, 216-point k-mesh for the density of states, spin-polarised): 12 to 15 min each on 16 vCPUs (AMD EPYC).", "Of these, the runs added for the analysis of the shells (methods run: r²SCAN) used 3.2 vCPU-hours.", "Of these, the runs added for the analysis of the band edges (methods run: r²SCAN) used 4.1 vCPU-hours.", "A calculation may also rest on runs that weren't added for it."]}}